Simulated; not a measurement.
{"formula": "WSe2", "space_group": "P-6m2", "property": "band gap under pressure", "method": {"name": "r²SCAN+rVV10, from cells of slightly less and more volume with the shape and atoms relaxed, at 0 K", "program": "dft", "known_error": "In our tests of r²SCAN on nine mostly stiff crystals without moments, the gap's dE/d ln V was on average 1.0 eV from the measured one and its dE/dP 7 meV per GPa, though a soft crystal's error per GPa can be many times that."}, "notes": ["Its molecules, chains or layers are only weakly bound to one another, so the modulus, and any slope per GPa, is rough.", "The slopes leave out spin–orbit coupling, which can change them.", "The remaining notes are on the crystal's structure and ground state.", "The gap in r²SCAN+rVV10 is typically 20 to 30% too narrow, by our tests."], "caution": "Some of these results are doubtful; see the notes after them.", "values": {"gap_slope_with_pressure_meV_per_GPa": -97.6, "gap_slope_with_log_volume_eV": 3.41, "least_direct_gap_slope_with_log_volume_eV": -0.79, "hydrostatic_bulk_modulus_GPa": 34.9}, "measured": ["Measured on WSe2 (P63/mmc): bulk modulus 72 GPa."], "structure": {"cell": {"a": 3.299, "c": 20.329}, "sites": [["W", "1a", 0, 0, 0], ["W", "2h", "1/3", "2/3", 0.3234], ["Se", "2g", 0, 0, 0.2415], ["Se", "2g", 0, 0, 0.4053], ["Se", "2h", "1/3", "2/3", 0.0819]], "relaxed_in": "r²SCAN+rVV10", "starting_structure": "a calculated one from the Alexandria database"}, "ground_state": {"method": "r²SCAN+rVV10", "program": "dft", "energy_above_hull_meV_per_atom": 9, "band_gap_eV": 1.2, "band_gap_with_spin_orbit_eV": 1.11, "magnetic_order": "none"}, "notes_on_the_results": {"notes": ["With 2% less and more volume (steps of 0.02 in ln V), and the shape and atoms relaxed, the pressure changes by +0.80 and −0.59 GPa, which is a bulk modulus of 34.9 GPa. Each 1% of volume changes a by 0.11% and c by 0.77%.", "The r²SCAN+rVV10 gap changes by −72 meV when squeezed and by +64 meV when stretched, so dE/d ln V is 3.41 eV and dE/dP is −97.6 meV per GPa.", "The least direct gap changes by +15 meV when squeezed and by −17 meV when stretched, so its dE/d ln V is −0.79 eV and its dE/dP is 22.6 meV per GPa.", "A small strain leads to a lower energy, so the structure may be unstable, and these results are for it with its symmetry kept.", "A slope of under 1 eV in the volume is within the method's error, so even its sign is unsure.", "The remaining notes are on the crystal's structure and ground state.", "The crystal lies 9 meV per atom above another structure of this formula, a measured one (COD 9012193) in space group P6_3/mmc."]}, "run_times": {"this_property": ["r²SCAN+rVV10 relaxation in a fixed cell, 5 runs (9 atoms, 242 k-points): from 11 s (2 steps) to 20 s (3 steps) on 16 vCPUs (AMD EPYC), summing to 82 s.", "r²SCAN+rVV10 single point with band energies, 3 runs (9 atoms, 98 k-points, bands at 33 k-points): 16 to 17 s each on 4 vCPUs (AMD EPYC), summing to 50 s.", "Together these used 25 vCPU-minutes."]}}